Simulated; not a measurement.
{"fragment": "CH2OH", "formula": "CH3O", "face": "Al₃Ti(110)", "about": "Part of a network of reactions for the thermal atomic layer deposition of Al3Ti on itself. The slab was cut from the crystal at rev-vdW-DF2's lattice (a = 3.833, c = 8.610 Å), and is 8.1 Å thick, with its lowest 57% of atoms held and Al outermost. In rev-vdW-DF2 it had the lowest surface energy of 23 endings of 9 low-index faces that aren't polar, each in its smallest cell, at chemical potentials midway between those of the film's equilibria with its two neighbouring solids. In rev-vdW-DF2's tests of this slab with Cl, CO and an adatom, a finer k-mesh than the energies' moved an energy of adsorption by up to 0.03 eV (1.9%), a wider cell (where the site was the same) by 0.007 eV (0.5%), and more held layers by 0.07 eV (4.5%), where the percentages are of those energies' mean size.", "method": "Plane-wave PAW DFT. rev-vdW-DF2 made the structures and vibrations, from starts that learned potentials proposed, and r²SCAN+rVV10, optB88-vdW and RPBE are single points on those structures. optB88-vdW is close kin to rev-vdW-DF2, so their agreement shows little, and RPBE has no dispersion, so it binds large fragments too weakly. A star marks what is adsorbed. Each fragment is alone in its cell on a clean face, where a film that grows is crowded and rough. Energies are electronic, with no zero-point energy unless they say so. The slab is Al66Ti18, with its lowest 48 atoms held, in a cell of 1.40 nm² by 25 Å, with a dipole correction. Its k-mesh is 2×2 shifted for structures and 3×3 shifted for energies, which are extrapolated from a Gaussian smearing of 0.2 eV. Each energy had a search for lower electronic states. rev-vdW-DF2's also tested for a magnet, and the other methods have spin only where it found one. Free molecules and solids were relaxed in rev-vdW-DF2 too, in cells and meshes of their own, and each method has one cutoff for them and the slab. Atoms count as bonded within 1.22 times the sum of their covalent radii plus 0.1 Å, and hollows of different stacking aren't told apart. Wavenumbers are with the slab held still, so by the reduced mass the stretch of a bond to one of its atoms is too low, by up to about half where that atom is much the lighter.", "search": "The learned potential PET-MAD relaxed 40 starts, which were made by docking it at random sites. It then tried 16 changes to the lowest. Another learned potential relaxed 96 more starts. DFT relaxed 3 of the proposed structures.", "known_errors": ["Against 9 binding energies of H, O and small molecules on Ru, Rh and Ir, derived from measurements, the mean absolute error was 0.33 eV (29% of the mean size) in rev-vdW-DF2, 0.49 (43%) in r²SCAN+rVV10, 0.33 (29%) in optB88-vdW and 0.29 (25%) in RPBE. In rev-vdW-DF2, all of them were too strong. RPBE's error is mostly that of NH₃ and two alkanes, which it binds too weakly or not at all. In rev-vdW-DF2, 7 differences between them of over 0.2 eV (0.61 on average) were 25% off, and 100% had the right sign. So rev-vdW-DF2 missed our pass mark (0.2 eV and 25%, with differences under 50% off and 85% right in sign). Trends between faces are barely tested. No measured case had a halogen, a precursor or a large ligand, or was on Mo or a compound.", "A random 75 early fragments were searched again, about three times as hard and from another seed. In rev-vdW-DF2 that found a state over 0.1 eV lower (3% of a mean formation energy) in 6 of them, by at most 0.8 eV. The larger ones among them had had about 50 to 65 starts on PET-MAD, where later ones have 112."], "first_starts_that_became_something_else_on_PET-MAD": {"CH2* + OH*": 2}, "formation_energy_eV": {"reaction": "CH4(g) + H2O(g) → CH2OH* + 1.5 H2(g)", "rev-vdW-DF2": 0.98, "r²SCAN+rVV10": 1.05, "optB88-vdW": 0.89, "RPBE": 1.57, "range": "0.68 eV, 61% of their mean size (0.16 eV without RPBE)", "signs": "agree"}, "in_rev-vdW-DF2": {"bonded": "C to 1 Al; O to 1 Al", "bonds_to_the_slab_Å": {"C1–Al(s)": [2.05], "O4–Al(s)": [1.94]}, "own_bonds_Å": {"C1–H2": 1.1, "C1–H3": 1.1, "C1–O4": 1.51, "O4–H5": 0.98}, "bader_charge_e": -0.86, "bader_charges_e": {"C1": -0.24, "H2": 0.01, "H3": 0.02, "O4": -1.22, "H5": 0.57}, "work_function_eV": {"clean": 4.3, "with_it": 3.9}, "largest_move_of_a_slab_atom_Å": 0.16, "poses_and_their_eV_above_it_on_the_structures_mesh": [["C to 1 Al; O to 1 Al", 0.0], ["C to 1 Al; O to 1 Al", 0.06], ["C to 1 Al; O to 1 Al", 0.58]], "structure_Å": "C1 0.00 0.00 2.04; H2 0.18 1.01 2.45; H3 0.34 -0.76 2.77; O4 -1.49 -0.16 1.91; H5 -1.98 0.35 2.58; Al(s) 0.77 -0.18 0.15; Al(s) -2.05 -0.20 0.05"}, "run_times": ["a search for a fragment's poses with the learned potential PET-MAD (89 atoms): 190 s on 16 vCPUs (AMD EPYC).", "relaxations with a learned potential, and not DFT (89 atoms): 12 s on one shared H100.", "rev-vdW-DF2 relaxation of a slab, 4 runs (84 to 89 atoms): 22 to 74 s each on 16 vCPUs (AMD EPYC, Intel Xeon).", "rev-vdW-DF2 single point on a slab, with a search for lower electronic states, 3 runs (84 to 89 atoms): 16 to 228 s each on 16 vCPUs (AMD EPYC).", "r²SCAN+rVV10 single point on a slab, with a search for lower electronic states, 2 runs (84 to 89 atoms): 87 to 232 s each on 16 vCPUs (AMD EPYC, Intel Xeon).", "optB88-vdW single point on a slab, with a search for lower electronic states, 2 runs (84 to 89 atoms): 23 to 38 s each on 16 vCPUs (AMD EPYC).", "RPBE single point on a slab, with a search for lower electronic states, 2 runs (84 to 89 atoms): 21 to 35 s each on 16 vCPUs (AMD EPYC).", "rev-vdW-DF2 force constants of an adsorbate by finite differences in the DFT code (89 atoms): 342 s on 16 vCPUs (AMD EPYC)."]}